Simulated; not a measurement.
{"formula": "MnSnTeO6", "space_group": "P321", "property": "a calculation that gave no result", "of": {"calculation": "magnetocrystalline anisotropy", "settings": {"functional": "r2SCAN", "self-consistent": false}}, "method": {"name": "magnetocrystalline anisotropy, for the crystal as relaxed in r²SCAN+U (U = 1.7 eV on Mn)", "program": "dft"}, "notes": ["The remaining notes are on the crystal's structure and ground state.", "In our tests on oxides of divalent Mn or Ni, the gap in r²SCAN with a U was mostly too narrow, by up to 1.8 eV.", "r²SCAN+U can choose the wrong magnetic order, or give one to a crystal that really has none."], "caution": "The crystal's structure or ground state is in some doubt; see the notes after the results.", "structure": {"cell": {"a": 8.827, "c": 4.809}, "sites": [["Mn", "3e", 0.3722, 0, 0], ["Sn", "3f", 0.7006, 0, 0.5], ["Te", "1a", 0, 0, 0], ["Te", "2d", "1/3", "2/3", 0.4913], ["O", "6g", 0.0951, 0.2073, 0.2249], ["O", "6g", 0.1254, 0.5908, 0.2712], ["O", "6g", 0.2243, 0.4548, 0.7144]], "relaxed_in": "r²SCAN+U (U = 1.7 eV on Mn)", "starting_structure": "a calculated one from the Open Quantum Materials Database"}, "ground_state": {"method": "r²SCAN+U", "program": "dft", "energy_above_hull_meV_per_atom": 0, "magnetic_order": "ferrimagnetic", "kind_of_order_is_decided_in_this_method": false}, "notes_on_the_results": {"notes": ["The anisotropy is not settled, since the spins' response to spin–orbit coupling comes out unstable. An unstable response may be the method's fault, or the calculated collinear order may be no minimum.", "The remaining notes are on the crystal's structure and ground state.", "The magnetic order is undecided, since the lowest states are too close to rank with confidence.", "The gap depends on the order: in r²SCAN+U and on the same k-points, another state, with opposed spins and no net moment, has a gap that is 0.23 eV wider."]}, "run_times": {"this_calculation": ["r²SCAN single point with force-theorem magnetic anisotropy, stopped by an error, 3 runs (27 atoms, 36 k-points, spin-polarised): 94 s to 2.4 min each on 16 vCPUs (AMD EPYC), summing to 5.6 min."]}}